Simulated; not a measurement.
{"material": "I4/mmm SrGa₄(112) on I4₁md NbP(101)", "family": "joints between two conductors", "design": {"substrate": "NbP", "film": "SrGa4", "fit": 1}, "method": "One abrupt interface between two stoichiometric slabs in vacuum, at 0 K, with the film strained to the substrate. Indices are on the axes of each space group's standard setting. Each crystal was relaxed beforehand in r²SCAN+rVV10 in VASP. The learned potential PET-MAD ranked its faces and endings, and with D3 chose the arrangement, and but for magnetic metals and some other magnets set the film's thinning and inner displacements and each slab's far face, which DFT holds as they are. r²SCAN+rVV10 in our DFT code (PAW, 480 eV, dipole correction) relaxed up to 6 Å on each side of the interface, and the same atoms of each slab alone, for up to three pairs of endings. The values are those of the pair with the highest work of separation less the cost of its two cuts, which is the potential's less what the bare slabs gain in DFT.", "check_against_measurements": {"summary": "The works were compared with published values for 30 pairs. The 6 pairs of solid elements, whose values rest on estimated surface energies, were 0.27 J/m² off (root mean square), but the 24 of a metal on a carbide, nitride or boride, mostly measured as liquid drops and then raised by 28% (the median by which the solid metals' calculated surface energies exceed their liquids' measured surface tensions), were 1.3 J/m² too high on average, and their differences hardly beat predicting none (1.15 against 1.26 J/m²). The work functions of 41 faces, nearly all of elements, were 0.31 eV off, and 0.11 eV too low on average. Works between other compounds, and the distance, are unchecked. About a fifth of the library was added after this comparison: most of its magnets, ordered alloys and semimetals, every crystal of over 24 atoms, and those with Pr, Nd or a noble gas.", "properties": {"work of separation": {"bar": "missed, with an error in a change of 1.18 J/m², against a bar of 0.45 and 1.44 for predicting no change", "least_change_taken_as_resolved": "1.45 J/m²"}, "contact potential": {"bar": "missed, with an error in a change of 0.41 eV, against a bar of 0.30 and 0.82 for predicting no change", "least_change_taken_as_resolved": "0.45 eV"}}}, "warnings": ["Nothing tests how far the two crystals would react in time, or whether this interface could be grown. Other faces, endings or oxygen contents can give very different values."], "caution": "Some of these results are doubtful; see the notes after them.", "substrate": {"formula": "NbP", "space_group": "I4_1md", "lattice_lengths_A": [3.334, 3.334, 11.399], "face": "(101)", "cells_in_the_ending": 1, "outer_planes_before_relaxing": "P, Nb at 0.5 Å, Nb at 1.3 Å, P at 2.4 Å", "on_the_relaxed_bare_face": "each element's outermost atom lies at a depth of 0.0 Å for P and 0.5 Å for Nb", "bare_work_function_eV": 4.51}, "film": {"formula": "SrGa4", "space_group": "I4/mmm", "lattice_lengths_A": [4.405, 4.405, 10.643], "face": "(112)", "cells_in_the_ending": 1, "outer_planes_before_relaxing": "Ga, SrGa₂ at 0.6 Å, Ga at 1.3 Å, Ga at 2.7 Å", "on_the_relaxed_bare_face": "each element's outermost atom lies at a depth of 0.0 Å for Ga and 0.4 Å for Sr", "note": "The lattice lengths are the unstrained crystal's, and the bare levels the strained film's.", "bare_work_function_eV": 3.84}, "fit": "3 cells of SrGa₄(112) on 6 of NbP(101), with [11-1] along [1-1-1], in 118.8 Å² and 171 atoms; the film is strained by +4.1% and −1.0% in the plane and −0.8% along its normal", "values": {"work_of_separation_J_per_m2": 1.95, "shortest_distance_across_A": 2.38, "contact_potential_eV": -0.66}, "standard_errors": {}, "definitions": {"work_of_separation_J_per_m2": "The energy to part the interface into two relaxed slabs, with the film still strained.", "shortest_distance_across_A": "The shortest distance between an atom of the substrate and one of the film.", "contact_potential_eV": "The film's work function less the substrate's, on the bare faces that join."}, "search": ["the learned potential PET-MAD, with D3's dispersion, relaxed 32 placings of 2 pairs of endings, and has a work of separation of 2.18 J/m² for this one", "NbP ends, before relaxing and in one cell of its face, in P, Nb at 0.5 Å, Nb at 1.3 Å, P at 2.4 Å", "SrGa₄ ends, before relaxing and in one cell of its face, in Ga, SrGa₂ at 0.6 Å, Ga at 1.3 Å, Ga at 2.7 Å"], "other_endings": ["in the same DFT with NbP ending in P, P at 0.8 Å, Nb at 1.3 Å, Nb at 2.1 Å, which ranks 0.18 J/m² behind: contact potential −1.65 eV and work of separation 1.95 J/m², with a bare work function of 5.49 eV for NbP and Ga–P nearest across (its joined cell's furthest atom, of Ga, moved 0.96 Å)"], "bonding": "shortest distance across 2.38 Å (Ga–P, the film's atom first); contacts within 1.17 times their covalent radii and 0.7 Å of both atoms' shortest: Ga–P 5.9 per nm² at 2.38–2.66 Å, Ga–Nb 11.8 per nm² at 2.69–2.97 Å, Sr–P 1.7 per nm² at 2.91–2.93 Å, Sr–Nb 1.7 per nm² at 3.38–3.53 Å", "structure": {"cell_A": [[1.667, 5.938, 0.0], [-18.339, 5.938, 0.0], [0.0, 0.0, 38.4]], "symbols": "P Nb Nb P P Nb Nb P P Nb Nb P P Nb Nb P P Nb Nb P P Nb Nb P P Nb Nb P P Nb Nb P P Nb Nb P P Nb Nb P P Nb Nb P P Nb Nb P P Nb Nb P P Nb Nb P P Nb Nb P P Nb Nb P P Nb Nb P P Nb Nb P P Nb Nb P P Nb Nb P P Nb Nb P P Nb Nb P P Nb Nb P P Nb Nb P Ga Sr Ga Ga Ga Ga Sr Ga Ga Ga Ga Sr Ga Ga Ga Ga Sr Ga Ga Ga Ga Sr Ga Ga Ga Ga Sr Ga Ga Ga Ga Sr Ga Ga Ga Ga Sr Ga Ga Ga Ga Sr Ga Ga Ga Ga Sr Ga Ga Ga Ga Sr Ga Ga Ga Ga Sr Ga Ga Ga Ga Sr Ga Ga Ga Ga Sr Ga Ga Ga Ga Sr Ga Ga Ga", "substrate_atoms": 96, "positions_from_the_learned_potential_A": [[-13.35, 7.71, 6.58], [-16.67, 5.63, 7.78], [-15.0, 8.24, 8.43], [-13.34, 10.11, 8.93], [-13.34, 6.92, 9.82], [-15.0, 10.54, 10.85], [-15.0, 7.35, 11.66], [-13.34, 9.17, 12.18], [-13.34, 5.97, 12.98], [-15.01, 9.61, 14.07], [-15.01, 6.4, 14.87], [-13.33, 8.23, 15.4], [-15.03, 10.99, 16.21], [-15.01, 8.7, 17.22], [-14.99, 5.39, 18.02], [-13.41, 7.26, 18.47], [-10.01, 7.71, 6.58], [-13.33, 5.63, 7.78], [-11.67, 8.24, 8.43], [-11.67, 4.17, 8.93], [-10.0, 6.92, 9.82], [-13.34, 4.6, 10.85], [-11.67, 7.35, 11.66], [-10.0, 9.17, 12.18], [-10.0, 5.97, 12.98], [-11.67, 9.6, 14.05], [-11.67, 6.39, 14.86], [-10.02, 8.22, 15.38], [-13.34, 5.01, 16.18], [-11.66, 8.66, 17.27], [-11.68, 5.43, 18.02], [-9.95, 7.19, 18.4], [-6.68, 7.71, 6.58], [-10.0, 5.63, 7.78], [-8.34, 8.24, 8.43], [-8.33, 4.17, 8.93], [-6.67, 6.92, 9.82], [-10.0, 4.6, 10.85], [-8.33, 7.35, 11.66], [-8.34, 3.23, 12.18], [-6.67, 5.97, 12.98], [-10.01, 3.66, 14.05], [-8.35, 6.39, 14.85], [-6.69, 8.21, 15.32], [-9.99, 5.0, 16.22], [-8.31, 8.62, 17.17], [-8.31, 5.33, 18.09], [-6.64, 7.22, 18.4], [-5.01, 1.77, 6.58], [-6.67, 5.63, 7.78], [-6.67, 2.3, 8.43], [-5.0, 4.17, 8.93], [-3.34, 6.92, 9.82], [-6.67, 4.6, 10.85], [-5.0, 7.35, 11.66], [-5.0, 3.23, 12.18], [-3.33, 5.97, 12.98], [-6.68, 3.66, 14.03], [-5.0, 6.38, 14.83], [-4.99, 2.28, 15.31], [-6.68, 5.02, 16.18], [-6.67, 2.7, 17.11], [-4.95, 5.37, 17.93], [-3.38, 7.22, 18.33], [-16.68, 7.71, 6.58], [0.0, 5.63, 7.78], [-0.0, 2.3, 8.43], [-16.67, 10.11, 8.93], [-16.67, 6.92, 9.82], [0.0, 4.6, 10.85], [0.0, 1.41, 11.66], [-16.67, 9.17, 12.18], [-16.67, 5.97, 12.98], [0.01, 3.67, 14.05], [0.01, 0.48, 14.86], [-16.68, 8.24, 15.41], [0.03, 5.04, 16.19], [0.02, 2.76, 17.29], [-16.69, 11.47, 18.03], [-16.59, 7.27, 18.57], [-1.68, 1.77, 6.58], [-3.33, 5.63, 7.78], [-3.33, 2.3, 8.43], [-1.67, 4.17, 8.93], [-1.67, 0.98, 9.82], [-3.33, 4.6, 10.85], [-3.33, 1.41, 11.66], [-1.67, 3.23, 12.18], [0.0, 5.97, 12.98], [-3.32, 3.65, 14.03], [-1.64, 6.4, 14.83], [-1.65, 2.31, 15.41], [-3.3, 5.01, 16.12], [-3.36, 2.75, 17.2], [-1.66, 5.45, 17.93], [-1.77, 1.39, 18.56], [-6.78, 2.24, 31.82], [-8.5, 7.89, 31.42], [-4.56, 3.38, 31.39], [-8.0, 4.48, 31.41], [-5.77, 5.77, 31.03], [-9.49, 4.39, 29.21], [-6.74, 2.32, 28.61], [-7.36, 5.78, 28.76], [-4.45, 4.79, 28.79], [-8.46, 8.16, 28.1], [-6.02, 4.92, 26.66], [-9.39, 4.87, 26.02], [-3.97, 6.38, 26.0], [-7.03, 7.32, 26.04], [-6.64, 2.84, 25.39], [-8.75, 7.58, 23.98], [-5.94, 5.49, 23.44], [-8.35, 3.1, 23.42], [-5.2, 2.07, 23.46], [-9.43, 5.42, 22.86], [-5.22, 8.15, 21.53], [-8.52, 8.06, 20.81], [-5.85, 3.47, 19.63], [-8.11, 4.63, 20.82], [-6.0, 6.02, 20.36], [-0.67, 0.26, 31.82], [-2.39, 5.91, 31.42], [-16.79, 7.34, 31.39], [-1.89, 2.5, 31.41], [0.34, 3.79, 31.03], [-3.37, 2.41, 29.21], [-0.62, 0.35, 28.61], [-1.24, 3.8, 28.76], [-16.67, 8.75, 28.79], [-2.35, 6.18, 28.1], [0.09, 2.94, 26.66], [-3.28, 2.89, 26.02], [-16.19, 10.34, 26.0], [-0.91, 5.34, 26.04], [-0.53, 0.86, 25.39], [-2.53, 5.46, 23.96], [0.19, 3.28, 23.25], [-2.1, 1.01, 23.38], [-17.38, 5.7, 23.42], [-3.13, 3.43, 22.48], [0.99, 5.78, 21.5], [-2.31, 6.66, 20.99], [0.07, 1.79, 20.23], [-2.85, 3.72, 19.79], [-0.12, 4.24, 19.85], [-12.9, 4.22, 31.82], [-14.62, 9.87, 31.42], [-10.67, 5.36, 31.39], [-14.11, 6.46, 31.41], [-11.88, 7.75, 31.03], [-15.6, 6.37, 29.21], [-12.85, 4.3, 28.61], [-13.47, 7.76, 28.76], [-10.56, 6.77, 28.79], [-14.58, 10.14, 28.1], [-12.14, 6.9, 26.66], [-15.5, 6.85, 26.02], [-10.08, 8.36, 26.0], [-13.14, 9.3, 26.04], [-12.76, 4.82, 25.39], [-14.68, 9.28, 23.96], [-12.06, 7.38, 23.38], [-14.28, 4.77, 23.2], [-11.56, 3.97, 23.22], [-15.39, 7.11, 22.79], [-11.57, 9.98, 19.84], [-14.92, 9.49, 20.64], [-10.89, 5.2, 20.68], [-14.41, 6.21, 20.66], [-11.8, 7.53, 20.23]], "relaxed_positions_A": [[-13.35, 7.71, 6.58], [-16.67, 5.63, 7.78], [-15.0, 8.24, 8.43], [-13.34, 10.11, 8.93], [-13.34, 6.92, 9.82], [-15.0, 10.54, 10.85], [-15.0, 7.35, 11.66], [-13.34, 9.17, 12.18], [-13.34, 5.97, 12.98], [-15.01, 9.62, 14.07], [-15.01, 6.41, 14.86], [-13.33, 8.23, 15.41], [-15.03, 11.01, 16.23], [-15.02, 8.72, 17.23], [-15.01, 5.44, 18.03], [-13.42, 7.28, 18.51], [-10.01, 7.71, 6.58], [-13.33, 5.63, 7.78], [-11.67, 8.24, 8.43], [-11.67, 4.17, 8.93], [-10.0, 6.92, 9.82], [-13.34, 4.6, 10.85], [-11.67, 7.35, 11.66], [-10.0, 9.17, 12.18], [-10.0, 5.97, 12.98], [-11.68, 9.61, 14.06], [-11.67, 6.39, 14.86], [-10.02, 8.23, 15.38], [-13.35, 5.02, 16.22], [-11.67, 8.66, 17.29], [-11.67, 5.48, 18.01], [-9.94, 7.24, 18.47], [-6.68, 7.71, 6.58], [-10.0, 5.63, 7.78], [-8.34, 8.24, 8.43], [-8.33, 4.17, 8.93], [-6.67, 6.92, 9.82], [-10.0, 4.6, 10.85], [-8.33, 7.35, 11.66], [-8.34, 3.23, 12.18], [-6.67, 5.97, 12.98], [-10.01, 3.68, 14.05], [-8.35, 6.4, 14.85], [-6.68, 8.22, 15.34], [-10.0, 5.01, 16.24], [-8.33, 8.63, 17.19], [-8.31, 5.4, 18.09], [-6.64, 7.29, 18.48], [-5.01, 1.77, 6.58], [-6.67, 5.63, 7.78], [-6.67, 2.3, 8.43], [-5.0, 4.17, 8.93], [-3.34, 6.92, 9.82], [-6.67, 4.6, 10.85], [-5.0, 7.35, 11.66], [-5.0, 3.23, 12.18], [-3.33, 5.97, 12.98], [-6.67, 3.67, 14.05], [-5.0, 6.39, 14.84], [-5.0, 2.28, 15.33], [-6.69, 5.03, 16.2], [-6.67, 2.71, 17.14], [-4.95, 5.42, 17.94], [-3.36, 7.25, 18.4], [-16.68, 7.71, 6.58], [0.0, 5.63, 7.78], [0.0, 2.3, 8.43], [-16.67, 10.11, 8.93], [-16.67, 6.92, 9.82], [0.0, 4.6, 10.85], [0.0, 1.41, 11.66], [-16.67, 9.17, 12.18], [-16.67, 5.97, 12.98], [0.01, 3.68, 14.06], [0.01, 0.48, 14.85], [-16.68, 8.25, 15.41], [0.05, 5.04, 16.22], [-0.0, 2.77, 17.29], [-16.68, 11.53, 18.04], [-16.59, 7.33, 18.61], [-1.68, 1.77, 6.58], [-3.33, 5.63, 7.78], [-3.33, 2.3, 8.43], [-1.67, 4.17, 8.93], [-1.67, 0.98, 9.82], [-3.33, 4.6, 10.85], [-3.33, 1.41, 11.66], [-1.67, 3.23, 12.18], [0.0, 5.97, 12.98], [-3.32, 3.66, 14.04], [-1.65, 6.41, 14.83], [-1.65, 2.31, 15.41], [-3.3, 5.02, 16.15], [-3.36, 2.75, 17.21], [-1.66, 5.47, 17.94], [-1.79, 1.42, 18.65], [-6.78, 2.28, 31.91], [-8.5, 7.93, 31.52], [-4.56, 3.42, 31.49], [-7.99, 4.52, 31.5], [-5.77, 5.8, 31.12], [-9.48, 4.43, 29.3], [-6.73, 2.36, 28.7], [-7.35, 5.82, 28.85], [-4.44, 4.83, 28.88], [-8.46, 8.2, 28.19], [-6.02, 4.96, 26.75], [-9.39, 4.91, 26.11], [-3.96, 6.42, 26.09], [-7.02, 7.35, 26.13], [-6.64, 2.88, 25.48], [-8.74, 7.58, 24.04], [-5.95, 5.53, 23.51], [-8.32, 3.11, 23.47], [-5.2, 2.08, 23.53], [-9.45, 5.4, 22.89], [-5.17, 8.22, 21.54], [-8.51, 8.1, 20.89], [-5.55, 3.43, 19.65], [-8.04, 4.61, 20.8], [-5.98, 6.06, 20.41], [-0.67, 0.3, 31.91], [-2.39, 5.95, 31.52], [-16.78, 7.38, 31.49], [-1.88, 2.54, 31.5], [0.35, 3.83, 31.12], [-3.37, 2.45, 29.3], [-0.62, 0.38, 28.7], [-1.24, 3.84, 28.85], [-16.67, 8.79, 28.88], [-2.35, 6.22, 28.19], [0.09, 2.98, 26.75], [-3.27, 2.93, 26.11], [-16.19, 10.38, 26.09], [-0.91, 5.38, 26.13], [-0.53, 0.9, 25.48], [-2.54, 5.48, 24.05], [0.19, 3.33, 23.36], [-2.13, 1.03, 23.46], [-17.39, 5.72, 23.5], [-3.13, 3.43, 22.59], [0.97, 5.83, 21.57], [-2.33, 6.65, 21.04], [0.12, 1.81, 20.3], [-2.69, 3.66, 19.85], [-0.04, 4.25, 19.87], [-12.89, 4.25, 31.91], [-14.61, 9.91, 31.52], [-10.67, 5.4, 31.49], [-14.11, 6.5, 31.5], [-11.88, 7.78, 31.12], [-15.6, 6.41, 29.3], [-12.85, 4.34, 28.7], [-13.46, 7.8, 28.85], [-10.56, 6.81, 28.88], [-14.57, 10.18, 28.19], [-12.13, 6.94, 26.75], [-15.5, 6.89, 26.11], [-10.08, 8.4, 26.09], [-13.13, 9.33, 26.13], [-12.75, 4.86, 25.48], [-14.66, 9.31, 24.01], [-12.05, 7.38, 23.46], [-14.25, 4.78, 23.3], [-11.56, 3.96, 23.34], [-15.39, 7.13, 22.86], [-11.5, 10.02, 19.85], [-14.9, 9.51, 20.67], [-10.82, 5.28, 20.67], [-14.37, 6.22, 20.73], [-11.83, 7.6, 20.29]], "largest_force_eV_per_A": 0.033}, "notes_on_the_results": {"warnings": ["The joined cell has rearranged, moving an atom of Ga in SrGa₄ by 1.8 Å, and another search could end elsewhere."]}, "run_times": ["structure search with the learned potential PET-MAD and D3 (171 atoms): 253 s on 16 vCPUs (AMD EPYC).", "r²SCAN+rVV10 relaxation of a slab in our DFT code, 5 runs (75 to 171 atoms): 208 to 1,205 s each on 16 vCPUs (AMD EPYC, Intel Xeon).", "r²SCAN+rVV10 single point of a slab in our DFT code, 2 runs (171 atoms): 218 to 239 s each on 60 vCPUs (Intel Xeon).", "r²SCAN+rVV10 single point of a slab in our DFT code, 3 runs (75 to 96 atoms): 79 to 121 s each on 16 vCPUs (AMD EPYC, Intel Xeon)."]}